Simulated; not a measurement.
{"formula": "NpSnBr5", "space_group": "P2_1/m", "property": "magnetic ordering temperature, exchange couplings and magnons", "method": {"name": "r²SCAN+rVV10 fit to collinear orders' energies, with a classical Monte Carlo", "program": "The DFT code and UppASD 6.0.2", "known_error": "Our tests had too few crystals with such spins to give its error."}, "notes": ["These values belong to the calculated collinear order, which may well not be the real one, and another order would have others.", "The couplings are from the energies of collinear orders, with the relaxed crystal held. 14 runs were made, in cells of up to 28 atoms. The k-meshes have 12 to 24 points.", "The Curie–Weiss temperature is much rougher than an ordering temperature, and can have the wrong sign where couplings compete.", "With the same couplings, quantum spins S would have mean-field and Curie–Weiss temperatures (S + 1)/S times as large as these classical ones.", "The remaining notes are on the crystal's structure and ground state.", "A partly filled 5f shell has several states in r²SCAN, and a calculation can end in one that is up to 0.1 eV per atom above the lowest, with another gap and another ranking of the magnetic orders.", "The ground state's moments on neptunium are the spins alone, without the orbital moments that spin–orbit coupling brings. The real moments on neptunium, and their order, may be quite different, or they may vanish.", "r²SCAN puts the filled 5f levels of neptunium too high and the empty ones too low, so the real gap may be much wider than r²SCAN's, as it was by 1.5 to 2 eV in our tests of three dioxides.", "With spin–orbit coupling a gap in r²SCAN+rVV10 is usually too narrow, so it needn't be nearer the real one than the gap without.", "r²SCAN+rVV10 can choose the wrong magnetic order, or give one to a crystal that really has none."], "caution": "Some of these results are doubtful; see the notes after them.", "values": {"curie_temperature_K": null}, "structure": {"cell": {"a": 7.755, "b": 4.343, "c": 13.476, "beta": 89.19}, "sites": [["Np", "2e", 0.0832, 0.25, 0.1531], ["Sn", "2e", 0.5829, 0.25, 0.6367], ["Br", "2e", 0.1378, 0.25, 0.7797], ["Br", "2e", 0.1414, 0.25, 0.373], ["Br", "2e", 0.4465, 0.25, 0.1746], ["Br", "2e", 0.6587, 0.25, 0.4298], ["Br", "2e", 0.81, 0.25, 0.9879]], "relaxed_in": "r²SCAN+rVV10", "starting_structure": "a calculated one from the Alexandria database"}, "ground_state": {"method": "r²SCAN+rVV10", "program": "dft", "energy_above_hull_meV_per_atom": 57, "magnetic_order": "ferromagnetic", "kind_of_order_is_decided_in_this_method": false}, "notes_on_the_results": {"notes": ["The fit is too poor for any of the figures below to be given as a value. Such a misfit comes from couplings of more than two spins, from orbitals that are filled differently in different orders, or from longer couplings than could be fitted.", "They are fitted to E = −Σ J e·e over pairs of unit vectors, so a positive J favours parallel spins. There are 5 couplings, out to 9.7 Å, which take in those of longer bonds. Of the couplings, 3 are too small to tell from none, and taken as none. The fit has no separate term for 2 bonds within that reach, the shortest at 7.83 Å, so their couplings are either missing or taken in by others. The model lacks a coupling between spins two steps apart along a row of neighbours, at 8.7 Å, which no order in a merely doubled cell can show. The fit misses the energies by 14 meV per spin, where those energies span 66 meV per spin. The spins are Np 4.0 μB, by the orders' net moments. Spin–orbit coupling is left out, and the functional describes the f moments of Np badly, so what follows may be far from the truth.", "The chief couplings in meV, each with the first atom's number of such neighbours: Np–Np +13.2 (2 at 7.92 Å), −12.5 (2 at 9.67 Å).", "All of one atom's couplings add up to: Np +1.50 meV.", "Cooled in UppASD, the model ends in a spiral or canted state, 25 meV per spin below this order. That gain is 97.1% of the cooled state's energy. In that state the Np–Np pairs at 9.67 Å that are parallel in this order have a mean cosine of −1.00. The gain is under twice what the fit misses its own energies by, so it doesn't show which state is really lower.", "In a classical Monte Carlo (UppASD) the cooled state orders at 83 K, against 199 K in mean field. That state isn't the collinear order that was calculated. In one direction its order has next to no stiffness, since its layers or chains are hardly coupled or since couplings cancel, and a lone layer or chain of such spins never quite orders. So the Monte Carlo's figure is only an estimate: the temperature at which the order spreads across the finite sample that was simulated, or across one of its layers. Whether and where the real crystal orders would depend on its anisotropy and on quantum fluctuations, which are left out. The Curie–Weiss temperature is +5.8 K for these classical spins.", "The remaining notes are on the crystal's structure and ground state.", "Its orders lie further apart than couplings of spins could put them, mostly by their fillings of the 5f orbitals, so the order is in doubt."]}, "run_times": {"this_property": ["r²SCAN+rVV10 single point, 2 runs (14 atoms, 24 k-points, spin-polarised): 3.2 to 4.0 min each on 4 vCPUs (AMD EPYC).", "r²SCAN+rVV10 single point, 12 runs (28 atoms, spin-polarised): from 53 s to 4.8 min (both of those: 12 k-points) on 16 vCPUs (AMD EPYC), summing to 28 min.", "UppASD, classical Heisenberg Monte Carlo temperature scan with the model's ground state (2 spins and 4 couplings per cell, supercells of some thousands of spins): 2.9 min on 16 vCPUs (AMD EPYC).", "Together these used 8.6 vCPU-hours."]}}